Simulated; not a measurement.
{"formula": "Ca2Mg2CuP3", "space_group": "P6_3/mmc", "property": "electric field gradients and quadrupole couplings", "method": {"name": "r²SCAN", "program": "dft", "known_error": "In our tests on 74 crystals, 83 quadrupole couplings of various elements lay typically 10% from the measured ones, and within 25% four times in five, though small ones can be far off."}, "notes": ["The gradients are for atoms at rest. Vzz is the tensor's principal value of largest size. A coupling is the size of eQVzz/h, for the isotope's tabulated quadrupole moment Q (Stone, IAEA, INDC(NDS)-0833, 2021). A site's number counts its element's sites in the structure's order."], "values": {"sites": {"Ca": {"Vzz_1e21_V_per_m2": -0.32, "asymmetry": 0.0, "isotope": "43Ca", "quadrupole_coupling_size_MHz": 0.314, "highest_NQR_line_MHz": 0.067}, "Mg": {"Vzz_1e21_V_per_m2": 0.6, "asymmetry": 0.0, "isotope": "25Mg", "quadrupole_coupling_size_MHz": 2.88, "highest_NQR_line_MHz": 0.863}, "Cu": {"Vzz_1e21_V_per_m2": 9.09, "asymmetry": 0.0, "Vzz_axis": "along c", "isotope": "63Cu", "quadrupole_coupling_size_MHz": 48.4, "highest_NQR_line_MHz": 24.2}, "P1": {"Vzz_1e21_V_per_m2": -3.02, "asymmetry": 0.0}, "P2": {"Vzz_1e21_V_per_m2": 1.53, "asymmetry": 0.0}}}, "structure": {"cell": {"a": 4.142, "c": 21.77}, "sites": [["Ca", "4e", 0, 0, 0.1615], ["Mg", "4f", "1/3", "2/3", 0.543], ["Cu", "2c", "1/3", "2/3", 0.25], ["P", "2d", "1/3", "2/3", 0.75], ["P", "4f", "1/3", "2/3", 0.0796]], "relaxed_in": "r²SCAN", "starting_structure": "a calculated one, made by putting other elements into a structure from the Materials Project or the Crystallography Open Database and relaxing it with the learned potential PET-OMat"}, "ground_state": {"method": "r²SCAN", "program": "dft", "energy_above_hull_meV_per_atom": 15, "magnetic_order": "none"}, "notes_on_the_results": {"notes": ["By Löwdin's projections, Cu's d orbitals hold 9.76 electrons, and dxy + dx²−y² − (dxz + dyz)/2 − dz² is −0.05, with z along the axis of Vzz. These counts move charge from anions to cations, so they compare only between sites with like neighbours, and to about 0.03 electron. A positive imbalance makes Vzz more positive, but uneven p orbitals, which aren't counted, often outweigh it.", "The remaining notes are on the crystal's structure and ground state.", "At its size, the gap in r²SCAN is typically 20 to 40% too narrow, by our tests, and can be under half the real one."]}, "run_times": {"this_property": ["r²SCAN single point with electric field gradients (16 atoms, 162 k-points): 16 s on 4 vCPUs (AMD EPYC).", "r²SCAN single point (16 atoms, 162 k-points): 22 s on 4 vCPUs (AMD EPYC).", "Together these used 2.5 vCPU-minutes."]}}